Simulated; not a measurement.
{"formula": "Ra2AuInO4", "space_group": "P4/mmm", "property": "refractive index and optical absorption", "method": {"name": "r²SCAN by independent particles, moved to HSE06's gap, without excitons, local fields, phonons or spin–orbit coupling", "program": "dft", "known_error": "In our tests on 54 crystals with direct gaps over 1.2 eV, it missed the refractive index measured below the gap by 3% on average, while Abbe numbers were about a quarter too high, and absorption near the edge was often only half the measured."}, "notes": ["If p, d or f levels of Au form a band edge, spin–orbit coupling mixes them, which can brighten a weak or forbidden transition, though not one that parity forbids, and can shrink the spread between polarisations.", "The onsets share the error of HSE06's gap. In our tests on 31 oxides and halides of Zn, Cd, Ga, In, Ge, Sn or Sb, HSE06's gap was nearly always narrower than the measured one, by 0.55 eV on average.", "The remaining notes are on the crystal's structure and ground state.", "Nearly all the compounds of Ra from which the hull is built are copies of like elements' compounds, so a missing competing phase is likelier than usual.", "The gap of an oxide of Zn, Cd, In or tetravalent Sn in r²SCAN is often half the real one."], "caution": "Some of these results are doubtful; see the notes after them.", "structure": {"cell": {"a": 4.221, "c": 8.567}, "sites": [["Ra", "2g", 0, 0, 0.2691], ["Au", "1c", 0.5, 0.5, 0], ["In", "1d", 0.5, 0.5, 0.5], ["O", "2e", 0, 0.5, 0.5], ["O", "2h", 0.5, 0.5, 0.234]], "relaxed_in": "r²SCAN", "starting_structure": "a guess, made by putting other elements into another crystal's structure, with its cell estimated from like compounds, by learned potentials and a fit to DFT's volumes"}, "values": {"refractive_index_at_long_wavelengths": 2.08, "electronic_permittivity": 4.34, "refractive_index_at_589_nm": 2.15, "refractive_index_at_589_nm_by_polarisation": {"across c": 2.11, "along c": 2.24}, "birefringence_at_long_wavelengths": 0.119, "birefringence_at_589_nm": 0.139, "abbe_number": 21, "onset_of_direct_absorption_at_1_per_μm_eV": 3.61, "onset_above_band_gap_eV": 0.97, "onset_of_direct_absorption_at_10_per_μm_eV": 4.39, "direct_absorption_at_589_nm_per_μm": 0, "efficiency_of_an_ideal_solar_cell_0.5_μm_thick_by_direct_absorption_percent": 1.2}, "ground_state": {"method": "r²SCAN", "program": "dft", "energy_above_hull_meV_per_atom": 0, "magnetic_order": "none"}, "notes_on_the_results": {"notes": ["Every transition is moved up by 1.02 eV, which makes the least direct gap 3.01 eV, as in HSE06. The band gap in HSE06 is 2.64 eV, and without phonons nothing is absorbed between the two.", "The transition across r²SCAN's least direct gap, at Γ, is forbidden or nearly so: its Kane energy 2|p|²/m is under 0.01 eV. The first transition at that point whose mean Kane energy is 1 eV or more lies 0.81 eV higher.", "Direct absorption that is under 1 per μm, but can still matter in a thick piece, begins at the least direct gap of 3.01 eV.", "Some polarisation reaches 1 per μm at 3.57 eV, and at 3.77 eV all of them do, a spread of 0.20 eV. By axis, it is first reached at 3.77 eV across c and 3.57 eV along c.", "Up to 10 eV, the mean ε₂, smoothed by 0.1 eV, has peaks of 5.2 at 5.4 eV, 3.8 at 6.7 eV and 3.6 at 8.1 eV.", "Sunlight (AM1.5G) offers 4.6 mA/cm² above the band gap of 2.64 eV, of which a film 500 nm thick on a mirror, with no reflection at its front, absorbs 0.6 by direct transitions. With only the radiative loss of a perfect absorber with that gap, a film's efficiency would be 1.2%. With so indirect a gap a real film also absorbs with a phonon's help, as silicon does, and could be far more efficient.", "Spin–orbit coupling, which is left out, narrows the least direct gap by 0.17 eV, and may move the onsets by as much."]}, "run_times": {"this_property": ["HSE06 single point with band energies (8 atoms, 64 k-points, bands at 1 k-point): 11 s on 16 vCPUs (Intel Xeon).", "r²SCAN single point with independent-particle optics, 2 runs (8 atoms, 100 k-points): 6 s (1 k-point for the optics, 24 empty bands) and 1.8 min (41 empty bands, k·p interpolation between the k-points) on 4 vCPUs (AMD EPYC).", "Together these used 11 vCPU-minutes."]}}